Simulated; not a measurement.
{"material": "amorphous Hf₅₄Ti₂₂Ta₁₃Zr₁₁ oxide", "nominal_atomic_percent": {"Hf": 17.62, "O": 67.37, "Ta": 4.24, "Ti": 7.18, "Zr": 3.59}, "how_its_cells_were_made": "The learned potential PET-MAD-S 1.6 cooled 6 melts of about 101 atoms (starting temperature 4100 to 4400 K) at 90 to 97 K/ps, with its pressure corrected to DFT's, to 45% of their starting temperature, and then to 300 K in a few ps. VASP, in r²SCAN+rVV10 without spin, then relaxed each glass's atoms and volume at 0 K. Springs kept the hot anions from pairing. So fast a quench leaves more disorder than a real glass has, and the composition may really crystallise or unmix.", "cell": "Number 3 of 6. One cell's values scatter about the glass's.", "atoms_in_the_cell": {"Hf": 17, "O": 66, "Ta": 4, "Ti": 7, "Zr": 4}, "structure": {"method": "A learned potential's quench, last relaxed in r²SCAN+rVV10 by our DFT code.", "cubic_cell_side_angstrom": 10.522, "positions_angstrom": {"Hf": [[1.12, 6.24, 4.78], [3.63, 6.67, 7.37], [2.23, 4.24, 2.04], [6.48, 8.14, 8.93], [7.04, 5.0, 6.6], [7.28, 3.19, 9.83], [10.18, 9.25, 4.44], [9.05, 7.78, 7.02], [10.34, 3.69, 6.65], [10.47, 7.15, 1.96], [1.22, 8.65, 9.06], [3.98, 7.14, 0.9], [3.45, 3.0, 9.19], [7.0, 6.18, 0.82], [3.41, 3.84, 6.03], [0.25, 2.43, 0.25], [1.22, 0.79, 6.81]], "O": [[5.12, 3.14, 10.27], [9.25, 3.39, 10.01], [8.6, 3.12, 3.37], [1.25, 5.85, 2.77], [4.94, 5.53, 6.07], [1.65, 4.88, 6.23], [10.47, 9.72, 7.65], [7.3, 1.1, 5.51], [8.35, 8.91, 5.39], [3.48, 7.42, 2.91], [3.05, 5.46, 0.73], [5.54, 6.26, 2.16], [10.01, 7.38, 8.8], [2.52, 9.95, 7.82], [5.4, 6.68, 9.98], [1.52, 10.09, 5.18], [2.34, 2.36, 7.49], [7.91, 5.44, 9.64], [7.05, 1.66, 0.72], [0.22, 3.6, 1.93], [0.46, 8.56, 0.47], [9.68, 6.71, 4.0], [2.1, 3.05, 0.18], [5.86, 3.22, 5.81], [6.9, 4.13, 1.19], [9.79, 0.7, 4.21], [3.68, 4.63, 8.02], [3.43, 0.79, 9.83], [2.9, 7.28, 5.54], [0.29, 0.51, 9.88], [3.56, 2.11, 5.08], [0.21, 7.72, 5.93], [10.06, 1.7, 7.58], [1.9, 2.29, 3.12], [7.02, 10.04, 3.03], [5.64, 10.46, 6.82], [4.0, 3.2, 2.24], [4.47, 10.43, 4.22], [4.93, 9.0, 1.36], [5.31, 8.06, 4.79], [5.86, 2.22, 3.42], [4.65, 8.31, 7.92], [7.09, 6.97, 7.34], [8.67, 6.03, 1.95], [0.48, 4.25, 8.51], [10.35, 4.39, 4.53], [8.07, 9.27, 8.17], [1.15, 8.2, 3.49], [7.14, 5.28, 4.46], [5.69, 9.95, 9.59], [9.17, 5.55, 7.11], [4.74, 1.78, 7.98], [0.16, 5.89, 0.31], [2.92, 8.67, 10.4], [2.07, 7.05, 8.42], [2.67, 10.44, 2.44], [9.51, 9.03, 2.45], [6.57, 3.74, 8.05], [0.75, 2.31, 5.42], [8.55, 10.35, 10.5], [4.85, 0.92, 1.58], [8.35, 3.42, 6.07], [10.36, 1.17, 1.82], [7.61, 1.47, 8.51], [7.34, 8.14, 0.31], [3.23, 4.85, 4.14]], "Ta": [[9.83, 5.48, 9.27], [3.73, 1.52, 3.33], [10.5, 2.34, 3.6], [4.35, 10.37, 8.29]], "Ti": [[8.77, 5.14, 3.6], [6.4, 1.84, 7.09], [5.71, 2.76, 1.54], [3.6, 10.2, 0.85], [10.01, 10.08, 1.0], [9.14, 0.29, 8.64], [7.22, 2.64, 4.57]], "Zr": [[6.46, 9.71, 4.88], [6.67, 10.14, 1.12], [4.79, 6.27, 4.06], [3.03, 8.95, 4.19]]}}, "density": {"method": "The volume that VASP's r²SCAN+rVV10 gave after the learned potential's quench.", "known_error": "It was 4% from the measured density (root mean square) in 45 oxide glasses and dense films.", "g_per_cm3": 7.86}, "thermal_conductivity": {"method": "Calculated by the harmonic theory of Allen and Feldman, in r²SCAN+rVV10 without spin, by our plane-wave PAW DFT code. That relaxed the cell's atoms again at its volume, to 0.003 eV/Å, and found its force constants by perturbation theory, at 500 eV and Γ. They were interpolated to 4×4×4 wavevectors, with the long-ranged forces of the Born charges. A mode's diffusivity sums its couplings to the others by the heat flux, and we gave that sum's delta function a Gaussian's standard deviation of 1.2 meV, which is four spacings of the lower half of the modes. The modes have Bose–Einstein statistics, and the structure is frozen at every temperature. Anharmonicity, the long free paths of sound waves, any electrons' heat and a film's interfaces are left out.", "known_error": "It usually reads low, and it failed its check on films. For about 55 bulk oxide glasses at room temperature, it gave a median 0.8 of the measured value, and 0.65 to 1.1 for eight in ten. About a quarter of those were measured as diffusivities, which we multiplied by our own heat capacities. For 19 oxide and nitride films the median was 0.8 too, but that range was 0.5 to 1.6, and it predicted the changes between one laboratory's films no better than assuming none. In–Zn and In–Ga–Zn oxides read 0.45 to 0.75, and no oxide of Hf or Zr could be checked. Other temperatures are nearly unchecked, and the cold values can be much lower still, as Si₃N₄'s was at 100 K.", "at_300_k_w_per_m_k": 0.91, "along_x_y_and_z_at_300_k_w_per_m_k": [0.888, 0.917, 0.926], "by_temperature_w_per_m_k": {"100 K": 0.423, "150 K": 0.6, "200 K": 0.737, "250 K": 0.837, "300 K": 0.91, "400 K": 1.0, "500 K": 1.06, "600 K": 1.09}}, "dielectric_response": {"method": "Perturbation theory in r²SCAN+rVV10 by our DFT code, on a shifted 2×2×2 mesh, with the ions' part from the harmonic modes at Γ. One soft mode can dominate that part in a cell.", "known_error": "These weren't themselves checked against measurements. In 356 oxide cells both constants were a median 2% above those of a method in VASP, whose static constant erred by about 25% against measured oxides. That one was 1.6 to 1.8 times too high for five of nine films with much La or Zr, and only 0.4 to 0.6 of the four highest measured constants, those of Nb₂O₅, SrTa₂O₆, LaLuO₃ and a bismuth borate.", "electronic_dielectric_constant": 4.8, "static_dielectric_constant": 20.8, "mean_born_charges_e": {"Hf": 5.21, "O": -2.54, "Ta": 5.95, "Ti": 4.8, "Zr": 5.37}}, "run_times": ["r²SCAN+rVV10 relaxation, perturbation theory with a field and Allen–Feldman sums in our DFT code (98 atoms): 601 s on 16 vCPUs (AMD EPYC)."]}